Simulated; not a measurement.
{"formula": "Ag2ZnBr2Cl2", "space_group": "Pmn2_1", "property": "band gap", "method": {"name": "HSE06, without phonons or spin–orbit coupling, but for the values that name the coupling", "program": "dft", "known_error": "In our tests on 80 compounds of Cu or Ag, HSE06 missed the measured gap by 0.35 eV on average, and was usually too narrow."}, "caution": "The crystal's structure or ground state is in some doubt; see the notes after the results.", "values": {"band_gap_eV": 3.57, "gap_type": "direct", "valence_top_at": "Γ", "conduction_bottom_at": "Γ", "least_direct_gap_eV": 3.57, "band_gap_with_spin_orbit_eV": 3.54}, "structure": {"cell": {"a": 7.644, "b": 7.388, "c": 6.434}, "sites": [["Ag", "4b", 0.206, 0.1922, 0], ["Zn", "2a", 0, 0.6855, 0.0197], ["Br", "4b", 0.2632, 0.8414, 0.9181], ["Cl", "2a", 0, 0.4219, 0.8362], ["Cl", "2a", 0, 0.6468, 0.3659]], "relaxed_in": "r²SCAN+rVV10", "starting_structure": "a calculated one, made by putting other elements into a structure from the Materials Project or the Crystallography Open Database and relaxing it with the learned potential PET-OMat"}, "ground_state": {"method": "r²SCAN+rVV10", "program": "dft", "energy_above_hull_meV_per_atom": 54, "band_gap_eV": 2.58, "magnetic_order": "none"}, "notes_on_the_results": {"notes": ["The gap with spin–orbit coupling is HSE06's, less the 0.03 eV that the coupling takes from the gap in r²SCAN on this structure.", "The remaining notes are on the crystal's structure and ground state.", "The crystal's relaxation moved far from the starting structure."]}, "run_times": {"this_property": ["HSE06 single point with band energies (14 atoms, 36 k-points, bands at 6 k-points): 28 s on 16 vCPUs (AMD EPYC).", "r²SCAN single point, 2 runs (14 atoms): 24 s (36 k-points) and 68 s (120 k-points) on 4 vCPUs (Intel Xeon).", "r²SCAN single point with band energies (14 atoms, 36 k-points, bands at 55 k-points): 16 s on 16 vCPUs (Intel Xeon).", "r²SCAN single point with band energies (14 atoms, 36 k-points, bands at 4 k-points): 23 s on 4 vCPUs (Intel Xeon).", "r²SCAN+SOC single point with band energies (14 atoms, 36 k-points, with a search for the band edges over many further k-points): 1.8 min on 16 vCPUs (Intel Xeon).", "Together these used 48 vCPU-minutes.", "Of these, the runs added for a study of the band edges with spin–orbit coupling (methods run: r²SCAN, r²SCAN+SOC) used 41 vCPU-minutes.", "A calculation may also rest on runs that weren't added for it."]}}